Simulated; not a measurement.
{"formula": "Ca2C3", "space_group": "Fdd2", "property": "elastic stiffness", "method": {"name": "r²SCAN, from the stresses under strains of about 1% with the atoms relaxed, at 0 K", "program": "dft", "known_error": "In our tests of r²SCAN on semiconductors and insulators without moments, the bulk modulus was typically 6% from the measured one (167 crystals), and the shear modulus 4%, mostly too high (57)."}, "notes": ["The constants are the independent ones, in Voigt's notation, with x along a and y in the plane of a and b.", "The remaining notes are on the crystal's structure and ground state.", "The gap in r²SCAN is typically 20 to 30% too narrow, by our tests."], "structure": {"cell": {"a": 11.87, "b": 14.016, "c": 3.869}, "sites": [["Ca", "16b", 0.0424, 0.1581, 0], ["C", "8a", 0, 0, 0.2702], ["C", "16b", 0.1113, 0.4923, 0.7459]], "relaxed_in": "r²SCAN", "starting_structure": "a calculated one from the Alexandria database"}, "values": {"bulk_modulus_GPa": null, "shear_modulus_GPa": null, "young_modulus_GPa": null, "poisson_ratio": null, "elastically_stable": false, "elastic_constants_GPa": {"C11": 210, "C12": 35.2, "C13": 38.3, "C22": 133, "C23": 15.3, "C33": 76.5, "C44": -18.6, "C55": -14.0, "C66": 21.7}, "density_g_per_cm3": 2.4}, "ground_state": {"method": "r²SCAN", "program": "dft", "energy_above_hull_meV_per_atom": 143, "magnetic_order": "none"}, "notes_on_the_results": {"notes": ["The crystal is mechanically unstable, and has no moduli: the strain ε₄ lowers its energy.", "The remaining notes are on the crystal's structure and ground state.", "Started from a learned potential's guess instead, DFT relaxes the crystal into another form, with space group Fdd2 and 15.94 Å³ per atom, which is 85 meV per atom lower.", "The crystal lies 143 meV per atom above another structure of this formula, one from our own calculations in space group C2/m."]}, "run_times": {"this_property": ["r²SCAN relaxation in a fixed cell for the elastic constants, 7 runs (10 atoms, 160 k-points): from 9 s to 26 s (both of those: 5 steps) on 16 vCPUs, summing to 1.8 min."]}}